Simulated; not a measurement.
{"reaction": "AsH → As + H", "what": "Loss of H from arsenic monohydride as a radical, in the gas", "about": "Each species is calculated as one uncharged molecule in vacuum, in its lowest form found, whatever its form in a real solid, liquid or vapour. Molecules are chosen to fill series, and some have never been made.", "series": ["Loss of H from MH as a radical, in the gas", "Loss of X from AsX as a radical, in the gas", "Loss of H from AsHₙ as a radical, in the gas"], "method": {"program": "The DFT code, in Gaussian basis sets, with all electrons and scalar relativity (X2C).", "structures": "Shapes, conformers and spins were searched with the learned potential OrbMol-v2. The lowest few of each spin were then relaxed in PBE0-D3(BJ), which also gave the harmonic vibrations. That used x2c-TZVPPall on C and H, and the energies' basis on other atoms.", "energies": "Single points on those structures, each with a search for lower electronic states, in x2c-TZVPPall (quadruple zeta from K on) with added diffuse functions, and with no counterpoise correction. Open shells are unrestricted, and so is a singlet where that lowers it. Each species has the spin that is lowest in ωB97M-V, which is the main method. ωB97M(2) is a double hybrid.", "CCSD(T)": "On restricted Hartree–Fock orbitals, in x2c-TZVPPall, plus MP2's change on going to x2c-QZVPPall with added diffuse functions. Hf to Hg instead have cc-pwCVTZ-PP and cc-pwCVQZ-PP, with core potentials. The valence is correlated, with any shells just under it, and the rest is frozen. It isn't extrapolated to a complete basis.", "thermal_terms": "An ideal gas at 1 bar, of rigid rotors with PBE0-D3(BJ)'s unscaled harmonic vibrations. The entropy of modes under about 100 cm⁻¹ is damped by Grimme's formula. Only one conformer counts, so entropies and free energies of floppy molecules are rough. All the methods share these terms, and the spin–orbit shift.", "charges_and_bond_orders": "Intrinsic charges and spin populations come from the DFT code's own form of intrinsic atomic orbitals, and bond orders are Wiberg–Mayer indices in similar orbitals.", "spin_orbit_coupling": "Only degenerate radicals' first-order lowering is counted, from their PBE0 orbitals, or for a free atom from the DFT code's built-in PBE atom."}, "check_against_measurements": "On 36 measured main-group bond enthalpies (nearly all to H, halogens or alkyls, and none of them to Ga or In), ωB97M-V is off by a mean of 10 kJ/mol (3.1%), and passes the marks that were set beforehand. Its changes between like molecules are 18% off, and 40 of the 40 clear ones have the right sign. The other methods' mean errors are PBE0-D3(BJ) 4.7% on 39, r²SCAN-D4 5.4% on 39, ωB97M(2) 3.3%, CCSD(T) 3.3% on 38. Cases that the two ωB97M functionals were probably fitted to don't count for those.", "check_of_the_search": "Of 139 random reactions that were searched again, with 2.5 times the effort and other random starts, 0 of 263 species and 2 of 32 saddles came out over 4 kJ/mol lower. The largest fall in a barrier was 41 kJ/mol (13%). The reaction enthalpies moved by a mean of 0.1 kJ/mol (0.04%). That leaves out 1 whose repeat hadn't ended.", "products_less_reactants": {"enthalpy_at_298_K_kJ_per_mol": {"ωB97M-V": 273.7, "PBE0-D3(BJ)": 269.6, "r²SCAN-D4": 278.3, "ωB97M(2)": 270.5, "CCSD(T)": 265.5}, "agreement": "The 5 values agree on its sign. They span 13 kJ/mol, or 5% of ωB97M-V's.", "its_parts_kJ_per_mol": {"ωB97M-V electronic energy": 282.8, "spin–orbit shift": 0.7, "PBE0-D3(BJ) zero-point energy": -12.9, "heating to 298 K": 3.1}, "PBE0-D3(BJ)_entropy_at_298_K_J_per_mol_K": 81, "ωB97M-V_Gibbs_energy_at_1_bar_kJ_per_mol": {"298 K": 250, "500 K": 233, "700 K": 215}, "D3(BJ)_dispersion's_part_of_PBE0's_value_kJ_per_mol": 0.9}, "the_broken_bond_in_PBE0-D3(BJ)": {"ligand": "H", "distances_Å": {"As–H": 1.528}, "bond_order": 1.0, "relaxed_force_constant_N_per_m": 274, "ligand's_intrinsic_charge_e": -0.01, "ligand's_Bader_charge_e": -0.28, "electronic_energy_to_part_the_unrelaxed_fragments_kJ_per_mol": 278, "their_relaxation_afterwards_kJ_per_mol": {"the rest": 0, "the ligand": 0}}, "ceilings_on_the_rate": {"method": "A rough ceiling, as no path was searched: the equilibrium constant, times the rate at which the two products would rejoin if every collision of hard spheres 5 Å across did so, and at most kT/h. A barrier to rejoining, a change of spin or the need to line up makes the real rate lower, perhaps by powers of ten. It's the forward rate alone, in the high-pressure limit, so a small molecule at a reactor's pressure can be far slower, and a surface far faster. The rates aren't checked against measurements, and an error of 10 kJ/mol changes one 8-fold at 300 °C. The methods share their entropies, whose error can be tenfold too, and isn't in the spread.", "200 °C": {"log10_of_the_rate_per_s": {"ωB97M-V": -15.3, "PBE0-D3(BJ)": -14.9, "r²SCAN-D4": -15.9, "ωB97M(2)": -15.0, "CCSD(T)": -14.4}, "spread_across_methods_in_powers_of_ten": 1.4, "in_ωB97M-V": {"set_by": "the products' parting", "ΔH_kJ_per_mol": 276, "log10_of_the_prefactor_of_exp(−ΔH/RT)_per_s": 15.1}}, "300 °C": {"log10_of_the_rate_per_s": {"ωB97M-V": -10.1, "PBE0-D3(BJ)": -9.7, "r²SCAN-D4": -10.5, "ωB97M(2)": -9.8, "CCSD(T)": -9.3}, "spread_across_methods_in_powers_of_ten": 1.2, "in_ωB97M-V": {"set_by": "the products' parting", "ΔH_kJ_per_mol": 277, "log10_of_the_prefactor_of_exp(−ΔH/RT)_per_s": 15.2}}, "400 °C": {"log10_of_the_rate_per_s": {"ωB97M-V": -6.3, "PBE0-D3(BJ)": -6.0, "r²SCAN-D4": -6.7, "ωB97M(2)": -6.1, "CCSD(T)": -5.7}, "spread_across_methods_in_powers_of_ten": 1.0, "in_ωB97M-V": {"set_by": "the products' parting", "ΔH_kJ_per_mol": 278, "log10_of_the_prefactor_of_exp(−ΔH/RT)_per_s": 15.2}}}, "species": [{"species": "AsH", "name": "arsenic monohydride", "formula": "HAs", "spin": "triplet", "⟨S²⟩_in_ωB97M-V": 2.004, "spins_tried": ["singlet", "triplet"], "starts_relaxed": {"by the learned potential": 18, "by DFT, until clearly higher": 2}, "in_PBE0-D3(BJ)": {"bonds_to_the_centre": [{"ligand": "H", "count": 1, "distances_Å": {"As–H": 1.528}, "bond_order": 1.0, "relaxed_force_constant_N_per_m": 274, "ligand's_intrinsic_charge_e": -0.01}], "centre's_charge_e": {"intrinsic": 0.01, "Bader": 0.28}, "centre's_intrinsic_spin_population": 2.05, "dipole_moment_D": 0.14, "highest_filled_level_eV": -6.99, "orbital_gap_eV": 4.14, "zero_point_energy_kJ_per_mol": 12.9, "entropy_at_298_K_J_per_mol_K": 208, "strongest_harmonic_infrared_bands_[cm⁻¹,km/mol]": [[2162, 119]], "atoms_Å": "As 0.000 0.000 0.000; H -1.428 -0.419 0.349"}}, {"species": "As", "name": "arsenic atom", "formula": "As", "spin": "quartet", "⟨S²⟩_in_ωB97M-V": 3.751, "spins_tried": ["doublet", "quartet"], "electronic_energies_of_other_low_spins_over_this_one_kJ_per_mol": {"broken-symmetry doublet (a mixture of spins, with ⟨S²⟩ = 1.76 in ωB97M-V)": {"ωB97M-V": 64.2, "PBE0-D3(BJ)": 66.3, "r²SCAN-D4": 58.6, "ωB97M(2)": 74.6}}, "in_PBE0-D3(BJ)": {"centre's_intrinsic_spin_population": 3.0, "dipole_moment_D": 0.0, "highest_filled_level_eV": -7.09, "orbital_gap_eV": 4.52, "zero_point_energy_kJ_per_mol": 0.0, "entropy_at_298_K_J_per_mol_K": 174, "atoms_Å": "As 0.000 0.000 0.000"}}, {"species": "H", "name": "hydrogen atom", "formula": "H", "smiles": "[H]", "spin": "doublet", "⟨S²⟩_in_ωB97M-V": 0.75}], "run_times": ["search over shapes, conformers and spins, with the learned potential OrbMol-v2 (2 atoms): 13 s on 4 vCPUs (AMD EPYC).", "PBE0-D3(BJ) relaxations and vibrations, in the DFT code, 3 runs (1 to 2 atoms): 4 to 20 s each on 4 vCPUs (AMD EPYC, Intel Xeon).", "single points in four functionals, with PBE0's charges and bond orders, in the DFT code, 4 runs (1 to 2 atoms): 7 to 23 s each on 4 vCPUs (AMD EPYC, Intel Xeon).", "CCSD(T) in a triple-zeta basis, and MP2 in a quadruple-zeta one, in the DFT code, 3 runs (1 to 2 atoms): 2 to 6 s each on 4 vCPUs (AMD EPYC).", "PBE0-D3(BJ) single points of the two unrelaxed fragments, in the DFT code (1 atoms): 7 s on 4 vCPUs (AMD EPYC)."]}